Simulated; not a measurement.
{"formula": "Na6MgBr6Cl2", "space_group": "Fm-3m", "property": "electric field gradients and quadrupole couplings", "method": {"name": "r²SCAN+rVV10", "program": "dft", "known_error": "In our tests on 74 crystals, 83 quadrupole couplings of various elements lay typically 10% from the measured ones, and within 25% four times in five, though small ones can be far off."}, "notes": ["The gradients are for atoms at rest. Vzz is the tensor's principal value of largest size. A coupling is the size of eQVzz/h, for the isotope's tabulated quadrupole moment Q (Stone, IAEA, INDC(NDS)-0833, 2021).", "The remaining notes are on the crystal's structure and ground state.", "The gap of a halide in r²SCAN+rVV10 is typically 25 to 35% too narrow, by our tests."], "values": {"sites": {"Na": {"Vzz_1e21_V_per_m2": -0.21, "asymmetry": 0.38, "isotope": "23Na", "quadrupole_coupling_size_MHz": 0.524, "highest_NQR_line_MHz": 0.268}, "Mg": {"Vzz_1e21_V_per_m2": 0.0}, "Br": {"Vzz_1e21_V_per_m2": 5.44, "asymmetry": 0.0, "Vzz_axis": "along ⟨100⟩ (towards a neighbouring Mg)", "isotope": "79Br", "quadrupole_coupling_size_MHz": 40.6, "highest_NQR_line_MHz": 20.3}, "Cl": {"Vzz_1e21_V_per_m2": 0.0}}}, "structure": {"cell": {"a": 11.528}, "sites": [["Na", "24d", 0, 0.25, 0.25], ["Mg", "4a", 0, 0, 0], ["Br", "24e", 0.234, 0, 0], ["Cl", "8c", 0.25, 0.25, 0.25]], "relaxed_in": "r²SCAN+rVV10", "starting_structure": "a calculated one, made by putting other elements into a structure from the Materials Project or the Crystallography Open Database and relaxing it with the learned potential PET-OMat"}, "ground_state": {"method": "r²SCAN+rVV10", "program": "dft", "energy_above_hull_meV_per_atom": 21, "magnetic_order": "none"}, "notes_on_the_results": {"notes": ["Among the atoms of Br, Vzz lies along 3 different directions.", "By Löwdin's projections, Br's p orbital along the axis of Vzz holds 1.90 electrons, and the two across it 1.92 each on average. These counts move charge from anions to cations, so they compare only between sites with like neighbours, and to about 0.03 electron. In our tests an imbalance of under 0.2 electron followed the gradient poorly."]}, "run_times": {"this_property": ["r²SCAN+rVV10 single point with electric field gradients (15 atoms, 5×5×5 k-mesh): 25 s on 4 vCPUs (Intel Xeon).", "r²SCAN+rVV10 single point (15 atoms, 5×5×5 k-mesh): 24 s on 4 vCPUs (Intel Xeon).", "Together these used 3.3 vCPU-minutes."]}}